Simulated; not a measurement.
{"formula": "Rh3H8", "space_group": "Pm-3m", "property": "orbital make-up of the electronic states", "method": {"name": "r²SCAN, with Löwdin's projections of the states", "program": "our DFT code", "known_error": "In our tests on 61 crystals, our DFT code and VASP agreed within 0.05 eV on a centre and 1 point on a share nine times in ten, but another choice of orbitals often changes a share by 10 to 60% of itself, and typically moves a centre by 0.1 eV, or by 0.3 for an early metal's d and 0.7 for a metal's p."}, "notes": ["Our DFT code projects the states on free atoms' orbitals, made orthogonal by Löwdin's method, and our own script averages over energy, so counts and shares are approximate.", "A shell's centre is the mean energy of the middle 80% of its filled states, over all its element's atoms, and its marks are the means around their 10% and 90% points. Its count includes its share of the bonds, so a formally empty shell has one too.", "Energies are from the Fermi level, and states are counted down to −12 eV. A shell may have gaps between its marks, so its centre is a mean and needn't be a level. Weight in a distant band can pull a mark far out, and the centre too.", "Densities of states are of both spins, and are converged to about 5%, except beside narrow peaks and in dips. Those at the Fermi level are averaged over about 0.1 eV, so beside a steep edge they take in its tail.", "The rest of the states lies in shells that aren't named, such as most elements' outer s, or in no orbital, as between the atoms. Most metals' empty p shells aren't projected on, so their neighbours' counts and shares take in part of that weight."], "caution": "The crystal's structure or ground state is in some doubt; see the notes after the results.", "structure": {"cell": {"a": 4.198}, "sites": [["Rh", "3c", 0, 0.5, 0.5], ["H", "8g", 0.2514, 0.2514, 0.2514]], "relaxed_in": "r²SCAN", "starting_structure": "a calculated one, made by putting other elements into a structure from the Materials Project or the Crystallography Open Database and relaxing it with the learned potential PET-OMat"}, "values": {"filled_shells": {"Rh 4d": {"electrons_per_atom": 8.3, "centre_eV": -3.41, "lower_mark_eV": -7.3, "upper_mark_eV": -1.2}, "H 1s": {"electrons_per_atom": 1.0, "centre_eV": -6.92, "lower_mark_eV": -9.2, "upper_mark_eV": -4.1}}, "states_at_the_fermi_level_per_eV_per_atom": 0.29, "mean_states_per_eV_per_atom_in_ranges_from_the_fermi_level": {"−1.5 to 0 eV": 0.21, "−0.3 to 0 eV": 0.19, "0 to 0.3 eV": 0.35, "0 to 1.5 eV": 0.17}, "shares_at_the_fermi_level_percent": {"Rh 4d": 74, "H 1s": 21, "the rest": 5}, "states_at_the_fermi_level_per_eV_per_atom_of_its_element": {"Rh 4d": 0.78, "H 1s": 0.081}}, "ground_state": {"method": "r²SCAN", "program": "our DFT code", "energy_above_hull_meV_per_atom": 8, "magnetic_order": "none"}, "notes_on_the_results": {"notes": ["Within 1.5 eV of the Fermi level the density of states, per eV and atom and averaged over about 0.1 eV, is highest (0.40) at the lower end of that range. Within 1.5 eV of the Fermi level it is lowest (0.070) at −0.60 eV.", "The remaining notes are on the crystal's structure and ground state.", "The crystal lies 8 meV per atom above another structure of this formula, one from our own calculations in space group I4/mmm."]}, "run_times": {"this_property": ["Our DFT code, r²SCAN single point with density of states (11 atoms, 9×9×9 k-mesh, 16×16×16 k-mesh for the density of states): 18 s on 4 vCPUs (Intel Xeon)."]}}